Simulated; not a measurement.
{"formula": "BaPrMn2O5", "space_group": "P4/mmm", "property": "optical response and colour of a metal", "method": {"name": "r²SCAN+U (U = 1.7 eV on Mn)", "program": "our DFT code", "known_error": "In our tests on 21 metals, its reflectance near 633 nm missed the measured one by 4 percentage points in the median, but by 19 to 28 in copper, TiN and AuAl₂, and in an earlier test by 38 in VN."}, "notes": ["The spectrum is that of independent particles, without local fields or spin–orbit coupling. The free electrons' damping isn't calculated, but taken as 0.1 eV. The transitions between bands are smeared by 0.1 eV, and their lifetimes, which would smooth peaks and dips, are left out.", "A reflectance is a flat surface's at normal incidence, and the colour is that of its mirror reflection in daylight. They and ε are means over polarisations. The film is free-standing and has that mean ε, and the sunlight is AM1.5G. The sphere is far smaller than the wavelength, and a value for a range is a mean over photon energy. The dip is the lowest clear local minimum from 390 to 750 nm, and its place is only rough.", "These are the figures of the magnetic order that is given, and can change much with that order. The plasma energy and colour can be far off if the moments are false. The 4f electrons of Pr are held in the core, so every transition from or to them is missing.", "The lowest plasmon is taken as the first energy at which ε₁ rises through zero with an ε₂ under 2, or under 5 if that zero is sharp. The strongest peak of energy loss can lie far higher.", "The remaining notes are on the crystal's structure and ground state.", "Pr is calculated as trivalent, with its 4f electrons held in the core, so their moment and levels are left out. Its PAW file is pslibrary's, regenerated with an added f projector that was set by agreement with VASP.", "r²SCAN+U can choose the wrong magnetic order, or give one to a crystal that really has none."], "caution": "The crystal's structure or ground state is in some doubt; see the notes after the results.", "structure": {"cell": {"a": 3.992, "c": 7.743}, "sites": [["Ba", "1a", 0, 0, 0], ["Pr", "1b", 0, 0, 0.5], ["Mn", "2h", 0.5, 0.5, 0.2596], ["O", "1c", 0.5, 0.5, 0], ["O", "4i", 0, 0.5, 0.3033]], "relaxed_in": "r²SCAN+U (U = 1.7 eV on Mn)", "starting_structure": "a calculated one from the Materials Project"}, "values": {"unscreened_plasma_energy_of_free_electrons_eV": 2.64, "least_unscreened_plasma_energy_over_polarisations_eV": 0.03, "polarisation_of_plasmon_and_onset": "across c", "lowest_plasmon_eV": 1.49, "interband_onset_eV": 2.94, "width_of_clear_window_above_plasmon_eV": 1.45, "reflectance_percent": {"450 nm": 15, "550 nm": 11, "633 nm": 9, "650 nm": 8}, "permittivity_at_633_nm": {"ε1": 3.5, "ε2": 0.19}, "dip_in_reflectance": {"wavelength_nm": 740, "reflectance_percent": 6}, "interband_ε2": {"0.5 eV": 0.0, "0.75 eV": 0.0, "1 eV": 0.01, "1.25 eV": 0.29, "1.5 eV": 0.22, "2 eV": 0.13, "3 eV": 0.93, "5 eV": 1.3}, "colour_CIELAB": {"L*": 40, "a*": -2, "b*": -9, "C*": 9}, "sunlight_absorbed_by_an_opaque_piece_percent": 73, "daylight_through_a_10_nm_film_percent": 94, "width_of_hyperbolic_range_eV": 1.05, "absorption_of_a_small_sphere_in_water_um2_per_um3": {"400 to 700 nm": 2.3, "700 to 1350 nm": 18}, "mean_interband_ε2_from_800_to_2500_nm": 0.11}, "ground_state": {"method": "r²SCAN+U", "program": "our DFT code", "energy_above_hull_meV_per_atom": 0, "magnetic_order_without_4f_moments": "antiferromagnetic", "kind_of_order_is_decided_in_this_method": false}, "notes_on_the_results": {"notes": ["The free electrons' plasma energy is 2.64 eV (3.2 across c and 0.0 along c). The plasmon is given for light polarised across c, where the crystal conducts best. With the transitions between bands, the lowest plasmon lies at 1.49 eV, where that polarisation's ε₁ rises through zero and ε₂, with the free electrons' part, is 0.63. By axis, the lowest plasmons are: 1.49 eV across c and none under 8 eV along c.", "Up to 8 eV, the mean ε₂ of the transitions between bands has local peaks of 0.33 at 1.4 eV, 3.5 at 3.6 eV and 3.7 at 6.6 eV. For light polarised across c, the ε₂ of the transitions between bands first reaches 1 at 2.94 eV. It stays under 1 from the plasmon up to 2.94 eV, which is a clear window of 1.45 eV.", "At 633 nm, by axis, ε is 2.4 + 0.27i across c and 5.6 + 0.05i along c. Depending on the polarisation, it reflects 5% across c and 17% along c, a contrast of 12 points.", "Between 0.5 and 5 eV, a small sphere of it in water absorbs with its most prominent peak at 1.10 eV, where its cross-section for each volume is 88 μm² per μm³ and ε is −3.5 + 0.89i for the polarisation that absorbs most. The sphere's plasmon needs ε₁ near −3.5 and a small ε₂.", "From 0.3 eV, the lowest energy that is looked at, to 1.35 eV the crystal is hyperbolic: ε₁ is negative for one polarisation and positive for another, and in both larger in size than ε₂. The loss matters least at 0.84 eV, where ε is −9.8 + 1.7i across c and 5.1 + 0.00i along c. Its upper end is set by the negative ε₁, and just beyond it ε is −0.82 + 0.87i across c.", "The remaining notes are on the crystal's structure and ground state.", "The Mn ions lie on a symmetry axis and, by a rough count from the net moment, may have their d level partly filled, and no run started from a Jahn–Teller distortion that alternates from ion to ion. So r²SCAN+U could have missed a gap that needs such a distortion, or an order of the orbitals or charges.", "The crystal comes out as a metal with its U, which suits insulators: a U favours moments, and an order of charges or orbitals that would open a gap can be missed."]}, "run_times": {"this_property": ["Our DFT code, r²SCAN+U single point with independent-particle optics (9 atoms, 810 k-points, 59 empty bands, spin-polarised): 78 min on 4 vCPUs (AMD EPYC)."]}}